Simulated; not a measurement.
{"formula": "La2FeAl3", "space_group": "P6_3/mmc", "property": "magnetic ground state among collinear orders", "method": {"name": "r²SCAN", "program": "dft", "known_error": "On metals of V to Ni other than oxides and halides in our tests, it told rightly whether a magnet has a net moment or is an antiferromagnet in 82 of 96, made strong magnets' net moments 14% too large on average, and gave moments to 13 of 22 that have no magnetic order. Its competing phases and elements may have used any of our builds. Put on one zero, their energies agreed within 0.13 meV per atom in nine of ten, but about one magnetic run in fifty ended in another state."}, "notes": ["The moments are spins alone, and a site's is that within a sphere whose radius is about 0.4 of its atom's shortest bond.", "r²SCAN puts the magnetic metals Cr, Fe and Co too low in energy beside many of their compounds, so one that has been made can seem unstable, most of all where that element is among its competing phases.", "Plain r²SCAN's moments in the antiferromagnetic metals that we tested were about right where the measured ones are large, but 1 to 2 μB too high where those are about 2 μB or less. Plain r²SCAN also gives moments, small or large, to many metals that have no magnetic order."], "caution": "Some of these results are doubtful; see the notes after them.", "structure": {"cell": {"a": 5.804, "c": 8.891}, "sites": [["La", "4f", "1/3", "2/3", 0.0625], ["Fe", "2a", 0, 0, 0], ["Al", "6h", 0.8402, 0.6804, 0.25]], "relaxed_in": "r²SCAN", "starting_structure": "a calculated one from the Alexandria database"}, "values": {"magnetic_order": "antiferromagnetic", "kind_of_order_is_decided_in_this_method": true, "net_moment_μB_per_formula_unit": 0.0, "site_moments_μB": {"Fe": [2.85, -2.85]}, "list_of_orders": [{"order": "the ground state's order (spins opposed in all of the Fe–Fe pairs at 4.43 Å and 2/3 at 5.81 Å)", "energy_meV_per_magnetic_atom": -11.5}, {"order": "spins opposed in none of the Fe–Fe pairs at 4.43 Å and 2/3 at 5.81 Å", "energy_meV_per_magnetic_atom": -4.3}, {"order": "spins opposed in half of the Fe–Fe pairs at 4.43 Å and none at 5.81 Å", "energy_meV_per_magnetic_atom": -3.2}, {"order": "parallel spins", "energy_meV_per_magnetic_atom": 0}]}, "ground_state": {"method": "r²SCAN", "program": "dft", "energy_above_hull_meV_per_atom": 79}, "notes_on_the_results": {"notes": ["By their coarse meshes of k-points, the list's energies can be several meV off.", "Spins are opposed in all of the Fe–Fe pairs at 4.45 Å and in 2/3 at 5.80 Å. The spins form alternating (102) layers, 3.3 Å apart.", "This is the lowest state found from seven collinear starts. The list's distances and energies, per Fe, are from rougher runs with fewer k-points, on the structure relaxed from parallel spins. With the two compared states relaxed and with the full k-points, this state lies 17.2 meV per Fe below parallel spins. The list leaves out further states, from +0.4 up.", "By our own fit to the orders' energies, the couplings compete. So a non-collinear order, which this search leaves out, is likely to be lower."]}}